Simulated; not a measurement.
{"formula": "Al2HfO5", "space_group": "Cmcm", "property": "Seebeck coefficient against doping and temperature", "of": {"carriers": "electrons"}, "method": {"name": "Boltzmann equation at a constant relaxation time, on HSE06's bands with spin–orbit coupling, as our own script fitted them to its levels and r²SCAN's", "program": "The DFT code and BoltzTraP2 26.3.1", "known_error": "In our only tests with gaps over 1 eV in r²SCAN, on three oxides and TiCoSb, whose gaps reach 2.2 eV, it fell short of all 14 measured coefficients, typically by a third. Our checks add no k-points between the lines that a note describes, so a value can occasionally be off by several times what they show, above all where many bands cross near an edge, as in a supercell."}, "notes": ["Each mass is that of one parabolic band with as many electrons and the same conductivity or Seebeck coefficient.", "The values without an axis are for grains of all orientations side by side.", "While one sign of carrier conducts, the coefficient depends on how the relaxation time changes with energy, and not on its length. The second set of values has scattering in proportion to the density of states, which in doped crystals missed measurements by more, nearly always falling short, and sometimes had the wrong sign.", "Doping only moves the Fermi level in the static crystal's bands, which is crude at 10²¹ per cm³. Phonon drag and polarons are left out, and whether the crystal can be so doped or so heated isn't calculated.", "The remaining notes are on the crystal's structure and ground state.", "The gap in r²SCAN is typically 20 to 30% too narrow, by our tests."], "structure": {"cell": {"a": 3.634, "b": 9.515, "c": 10.216}, "sites": [["Al", "8f", 0, 0.1368, 0.0474], ["Hf", "4c", 0, 0.8119, 0.25], ["O", "4c", 0, 0.2224, 0.25], ["O", "8f", 0, 0.0403, 0.6127], ["O", "8f", 0, 0.3102, 0.5618]], "relaxed_in": "r²SCAN", "starting_structure": "a calculated one from the Materials Project"}, "values": {"net_doping_per_cm3": [1e+18, 1e+19, 1e+20, 1e+21], "seebeck_coefficient_microvolt_per_K": {"300 K": [-390, -203, -100, -57], "600 K": [-545, -353, -202, -96], "900 K": [-653, -457, -276, -130]}, "seebeck_coefficient_with_scattering_by_density_of_states_microvolt_per_K": {"300 K": [-338, -153, -3, -23], "600 K": [-437, -243, -68, -2], "900 K": [-517, -320, -134, -11]}, "seebeck_coefficient_by_axis_microvolt_per_K": {"a": {"300 K": [-393, -207, -117, -68], "600 K": [-571, -380, -231, -112], "900 K": [-684, -487, -304, -147]}, "b": {"300 K": [-388, -200, -83, -36], "600 K": [-519, -326, -168, -68], "900 K": [-615, -418, -237, -100]}, "c": {"300 K": [-389, -202, -93, -48], "600 K": [-534, -342, -189, -80], "900 K": [-635, -439, -258, -111]}}, "conductivity_over_relaxation_time_1e18_per_ohm_m_s": {"300 K": [0.064, 0.63, 5.3, 28], "600 K": [0.049, 0.48, 4.1, 26], "900 K": [0.035, 0.34, 3.2, 23]}, "conductivity_over_relaxation_time_by_axis_1e18_per_ohm_m_s": {"a": {"300 K": [0.071, 0.7, 6.4, 46], "600 K": [0.061, 0.6, 5.5, 44], "900 K": [0.049, 0.49, 4.7, 39]}, "b": {"300 K": [0.058, 0.58, 4.6, 15], "600 K": [0.041, 0.4, 3.1, 14], "900 K": [0.025, 0.24, 2.1, 12]}, "c": {"300 K": [0.062, 0.61, 5.0, 24], "600 K": [0.046, 0.45, 3.7, 21], "900 K": [0.03, 0.3, 2.7, 17]}}, "fermi_level_above_the_conduction_band_bottom_eV": {"300 K": [-0.05, 0.02, 0.14, 0.29], "600 K": [-0.17, -0.05, 0.09, 0.27], "900 K": [-0.35, -0.17, 0.01, 0.24]}, "conductivity_mass_in_electron_masses": {"300 K": [0.44, 0.45, 0.53, 0.99], "600 K": [0.57, 0.58, 0.68, 1.1], "900 K": [0.81, 0.82, 0.89, 1.2]}, "seebeck_mass_in_electron_masses": {"300 K": [0.45, 0.46, 0.78, 1.9], "600 K": [0.75, 0.78, 1.1, 1.7], "900 K": [1.2, 1.2, 1.3, 1.7]}, "highest_power_factor_over_relaxation_time_1e10_W_per_m_K2_s": {"300 K": 11, "600 K": 27, "900 K": 40}, "doping_at_that_power_factor_per_cm3": {"300 K": 5e+20, "600 K": 6e+20, "900 K": 7e+20}, "seebeck_coefficient_at_that_power_factor_microvolt_per_K": {"300 K": -81, "600 K": -124, "900 K": -151}, "with_a_coefficient_of_at_least_100_microvolt_per_K": {"highest_power_factor_over_relaxation_time_1e10_W_per_m_K2_s": {"300 K": 5.3}, "doping_at_that_power_factor_per_cm3": {"300 K": 1e+20}, "seebeck_coefficient_at_that_power_factor_microvolt_per_K": {"300 K": -100}}, "gap_of_these_bands_eV": 6.82}, "ground_state": {"method": "r²SCAN", "program": "dft", "energy_above_hull_meV_per_atom": 96, "magnetic_order": "none"}, "notes_on_the_results": {"notes": ["The bands are r²SCAN's, corrected by a fit to HSE06's own levels at 41 k-points. Near the edges the fit misses a point that is left out of it by about 4 meV, on average.", "The bands have a gap of 6.82 eV, against a gap of 5.82 eV in r²SCAN with spin–orbit coupling.", "Within 0.3 eV of their bottom, the conduction bands have minima at Γ (one valley) and at the zone-boundary point k = (0.5, 0.5, 0) (2 valleys, 0.18 eV higher). Here k is in the reciprocal axes of the conventional cell. Valleys with a barrier of under 15 meV between them count as one. Where two bands cross, the interpolation can make the crossing look like a valley.", "The sums count the calculated bands' states within 1.2 eV of the band edges, with BoltzTraP2's limit on the Fermi function's argument (fd._FD_XMAX) set to 60. For the second set, our script finds the mean squared velocity at each energy in bins of 0.005 meV, on up to eight randomly shifted k-meshes.", "BoltzTraP2 interpolated the bands from 414 k-points that symmetry leaves distinct, and misses further points near the edges by about 2 meV. The crystal's lattice planes lie up to 10.2 Å apart, so each k-point near a band edge was put on a line of 12 across the zone, at right angles to those planes. As a check, the sums were repeated with lines of half as many, and with a Fourier series that is smoother from one line to the next, each time with other random shifts. That changes the given tables of Seebeck coefficients and conductivities by 2% or less, with a coefficient's size taken as at least 86 μV/K and at most 500.", "The highest power factor is sought among the dopings of 10¹⁷ to 10²¹ per cm³ that give the coefficient the carriers' own sign, and leave the Fermi level within 0.5 eV of the gap. At 300 K its coefficient is under 100 μV/K in size, so the carriers' own conduction of heat would leave a poor thermoelectric."]}, "run_times": {"this_property": ["r²SCAN+SOC single point with band energies, 7 runs (16 atoms, 80 k-points): from 9 s (bands at 5 k-points) to 29 s (bands at 61 k-points) on 16 vCPUs (AMD EPYC), summing to 1.9 min.", "Gaussian-process model of a hybrid's correction to the bands, 3 runs: 2 s each on 4 vCPUs (AMD EPYC), summing to 6 s.", "HSE06+SOC single point with band energies, 2 runs (16 atoms, 24 k-points, light settings): 67 s (bands at 12 k-points) and 71 s (bands at 18 k-points) on 16 vCPUs (AMD EPYC).", "r²SCAN+SOC single point with band energies, 3 runs (16 atoms, 80 k-points): from 40 s (bands at 87 k-points) to 45 s (bands at 86 k-points) on 16 vCPUs (Intel Xeon), summing to 2.1 min.", "BoltzTraP2, band interpolation and Boltzmann transport, 3 runs (16 atoms, 16 bands): from 30 s to 35 s (both of those: 414 irreducible k-points) on 4 vCPUs (AMD EPYC), summing to 95 s.", "BoltzTraP2, band interpolation and search for valleys (16 atoms, 16 bands, 161 irreducible k-points): 3 s on 4 vCPUs (AMD EPYC).", "Together these used 1.8 vCPU-hours."]}}